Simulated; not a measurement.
{"formula": "LiMg2AlS4", "space_group": "Pmn2_1", "property": "spin–orbit splittings at the band edges", "method": {"name": "r²SCAN with spin–orbit coupling", "program": "dft", "known_error": "In our tests on 11 semiconductors with no atom heavier than tellurium, r²SCAN's split-off energies were typically 5% under the measured ones (in Carrier and Wei, arXiv:cond-mat/0403409), while its gaps are usually too narrow, and its spin splittings have had only one test against measurement (Sakano et al., arXiv:1205.3005)."}, "notes": ["The bands, and so the gap, were made self-consistent with spin–orbit coupling, with no atom moved.", "The remaining notes are on the crystal's structure and ground state.", "The gap in r²SCAN is typically 20 to 30% too narrow, by our tests."], "caution": "Some of these results are doubtful; see the notes after them.", "structure": {"cell": {"a": 7.98, "b": 6.744, "c": 6.345}, "sites": [["Li", "2a", 0, 0.16, 0], ["Mg", "4b", 0.2475, 0.3267, 0.4965], ["Al", "2a", 0, 0.8269, 0.4952], ["S", "2a", 0, 0.143, 0.6131], ["S", "2a", 0, 0.8237, 0.1392], ["S", "4b", 0.2354, 0.6744, 0.6094]], "relaxed_in": "r²SCAN", "starting_structure": "a calculated one from the Alexandria database"}, "values": {"r²SCAN_gap_without_the_coupling_eV": 4.54, "r²SCAN_gap_with_the_coupling_eV": 4.52, "valence_top_at": "Γ", "conduction_bottom_at": "Γ", "valence_spin_splitting_meV": 0, "valence_spin_splitting_coefficient_α_eV_Å": 0.09, "conduction_spin_splitting_meV": 0, "conduction_spin_splitting_coefficient_α_eV_Å": "under 0.05"}, "ground_state": {"method": "r²SCAN", "program": "dft", "energy_above_hull_meV_per_atom": 11, "magnetic_order": "none"}, "notes_on_the_results": {"notes": ["Without the coupling, the valence edge at Γ has three levels within 119 meV. With it, the second pair of levels there lies 47 meV lower than the first, and the third 153 meV lower. The closest fit to one threefold level has a split-off energy of 82 meV. That doesn't count as a value, since without the coupling another level lies only 200 meV beyond them, and may be among those pairs.", "Without the coupling, the conduction edge isn't a threefold level that lies clear of the other bands, so it gets no split-off energy.", "Spins at the valence edge: the band's two branches lie within 1 meV of each other. Near Γ they part by 2αk, with a linear coefficient α of 0.09 eV Å along [0 1 0] and next to nothing across it. The spins keep mostly to one axis, along [1 0 0]. Their component along it makes up 100% of their squared length, with each direction of k weighted by its splitting squared. Rashba's pattern makes up 57% of the spins' squared length, with the same weights.", "Spins at the conduction edge: the band's two branches lie within 1 meV of each other. Near Γ they have no splitting that is linear in k, or one with a coefficient under 0.05 eV Å."]}, "run_times": {"this_property": ["r²SCAN+SOC single point with band energies (16 atoms, 36 k-points, with a search for the band edges over many further k-points): 42 s on 16 vCPUs (AMD EPYC)."]}}